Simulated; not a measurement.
{"formula": "Y2MnGa6", "space_group": "Fm-3m", "property": "relaxed structure and formation energy", "method": {"name": "r²SCAN", "program": "dft", "known_error": "On magnetic metals in our tests, it missed measured formation enthalpies by 0.08 eV per atom and volumes by 2% on average. Its competing phases and elements may have used one too. Put on one zero, their energies agreed within 0.13 meV per atom in nine of ten, but about one magnetic run in fifty ended in another state."}, "notes": ["A learned potential took the relaxation's first steps, and DFT finished it. No distortion of lower symmetry was looked for, except any that an order of spins or orbitals brings, so the crystal may be unstable against one.", "The hull is built from a list of measured and predicted phases of these elements, in the same method. Most of those were relaxed by a learned potential and then loosely by DFT, which in a few left the potential's cell as it was.", "In our tests the cohesive energies of 22 transition metals missed by 0.4 eV per atom on average, and a compound carries its elements' errors in proportion.", "The states at the Fermi level are averaged over about 0.1 eV.", "The formation energy is relative to hcp Y (ferromagnetic in r²SCAN, unlike the real metal; the moments lower that metal by about 40 meV per Y atom), antiferromagnetic δ-Mn (lower in r²SCAN than its usual form) and α-Ga.", "Our list of phases has no other structure of this formula, so none was compared.", "r²SCAN can give a metal moments that are too large, or that the real one lacks, and can choose the wrong order."], "values": {"formation_energy_eV_per_atom": -0.586, "energy_above_hull_meV_per_atom": 0, "cohesive_energy_eV_per_atom": 3.75, "band_gap_eV": 0.0, "states_at_fermi_level_per_eV_per_atom": 0.25, "unenhanced_sommerfeld_coefficient_mJ_per_K2_per_mol_of_atoms": 0.58, "density_g_per_cm3": 6.52, "volume_Å3_per_atom": 18.43, "magnetic_order": "ferromagnetic", "kind_of_order_is_decided_in_this_method": true, "net_moment_μB_per_formula_unit": 2.57, "dimensions_of_bonding": 3, "is_polar": false, "nearest_neighbours_Å": {"Mn–Ga": 2.47, "Y–Ga": 3.1}, "neighbours": {"Y": "12 Ga at 3.10 Å [cuboctahedron]", "Mn": "6 Ga at 2.47 Å [octahedron]", "Ga": "1 Mn at 2.47 Å, 4 Ga at 2.67 Å and 4 Y at 3.10 Å"}, "shortest_distances_of_other_pairs_Å": {"Y–Mn": 3.78}, "lowest_mixture_of_other_formulas": [{"formula": "YGa2", "space_group": "P6/mmm", "share_of_atoms": 0.667, "formation_energy_eV_per_atom": -0.773, "structure_is_from": "the Materials Project"}, {"formula": "MnGa4", "space_group": "Im-3m", "share_of_atoms": 0.185, "formation_energy_eV_per_atom": -0.14, "structure_is_from": "the Materials Project"}, {"formula": "MnGa", "space_group": "P4/mmm", "share_of_atoms": 0.148, "formation_energy_eV_per_atom": -0.236, "structure_is_from": "the Materials Project"}], "energy_above_that_mixture_meV_per_atom": -10}, "structure": {"cell": {"a": 8.722}, "sites": [["Y", "8c", 0.25, 0.25, 0.25], ["Mn", "4a", 0, 0, 0], ["Ga", "24e", 0.2834, 0, 0]], "relaxed_in": "r²SCAN", "before_relaxation": {"source": "a calculated one from the Alexandria database", "space_group": "Fm-3m", "cell": {"a": 8.748}, "sites": [["Y", "8c", 0.25, 0.25, 0.25], ["Mn", "4a", 0, 0, 0], ["Ga", "24e", 0.2803, 0, 0]]}}, "notes_on_the_results": {"notes": ["The relaxed crystal is itself among the listed phases, one built by analogy with a form of Tb₂MnGa₆.", "Its electrons could fill whole bands, but these overlap the next by at least 1.95 eV."]}, "run_times": {"relaxation_and_ground_state": ["The learned potential PET-OMat, first guess at the structure, which DFT may not use (9 atoms): 10 s on 4 vCPUs (AMD EPYC).", "r²SCAN single point, 6 runs (9 atoms): from 8 s (4×4×4 k-mesh, spin-polarised) to 17 s (8×8×8 k-mesh, spin-polarised) on 4 vCPUs (AMD EPYC), summing to 71 s.", "r²SCAN single point, 5 runs (spin-polarised): from 17 s (18 atoms, 256 k-points, light settings) to 32 s (36 atoms, 128 k-points) on 16 vCPUs (AMD EPYC), summing to 1.9 min.", "r²SCAN relaxation, 3 runs (spin-polarised): from 9 s (9 atoms, 6×6×6 k-mesh, 4 steps) to 27 s (36 atoms, 100 k-points, 4 steps) on 16 vCPUs (AMD EPYC), summing to 49 s.", "r²SCAN single point with band energies (9 atoms, 8×8×8 k-mesh, bands at 68 k-points, spin-polarised): 10 s on 16 vCPUs (AMD EPYC).", "Together these used 52 vCPU-minutes."]}}